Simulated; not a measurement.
{"formula": "LaIrAs2", "space_group": "R-3m", "property": "effective masses", "method": {"name": "r²SCAN without spin–orbit coupling or phonons, as the bare bands' conductivity masses, averaged over each edge's carriers at 300 K", "program": "The DFT code and BoltzTraP2 26.3.1", "known_error": "Our tests don't cover masses that fail their checks, or that are from a gap under 0.1 eV."}, "notes": ["Carrier masses, by BoltzTraP2 on the DFT code's bands in r²SCAN without spin–orbit coupling, whose gap is 0.09 eV. They are averaged over the carriers in all of a band edge's valleys at 300 K, with one relaxation time. Below, k is in the reciprocal axes of the conventional cell. The figures in these notes are only a guide, and aren't given as values."], "caution": "Some of these results are doubtful; see the notes after them.", "values": {"electron_mass_mₑ": null, "hole_mass_mₑ": null}, "structure": {"cell": {"a": 4.073, "c": 17.224}, "sites": [["La", "3a", 0, 0, 0], ["Ir", "3b", 0, 0, 0.5], ["As", "6c", 0, 0, 0.2266]], "relaxed_in": "r²SCAN", "starting_structure": "a calculated one from the Alexandria database"}, "ground_state": {"method": "r²SCAN", "program": "dft", "energy_above_hull_meV_per_atom": 80, "magnetic_order": "none"}, "notes_on_the_results": {"notes": ["Electrons, whose edge lies at a point near k = (0.13, 0.1, 1.39): 0.20 mₑ in the ab plane and 0.45 along c, with a harmonic mean of 0.25. Their density-of-states mass, with all bands and valleys, is 2.30 mₑ. At the edge's own wavevector, the next band lies 0.96 eV higher. Among the states within 0.1 eV of the edge, that vertical distance falls to zero.", "Holes, whose edge lies at Γ: 0.058 mₑ in the ab plane and 0.33 along c, with a harmonic mean of 0.080. Their density-of-states mass, with all bands and valleys, is 0.089 mₑ. At the edge's own wavevector, the next band lies 1.05 eV lower. Among the states within 0.1 eV of the edge, that vertical distance falls to about 0.96 eV.", "With a gap under 0.1 eV the masses are unsure, since a slight error in the levels could close it, or change a light mass greatly.", "A check of the slopes at some points suggests that the interpolation makes the holes about 9% too heavy.", "The remaining notes are on the crystal's structure and ground state.", "In r²SCAN, a gap as narrow as this crystal's is often half the real one, or less."]}, "run_times": {"this_property": ["r²SCAN single point with band energies, 6 runs (4 atoms, 320 k-points): from 8 s (bands at 1 k-point) to 26 s (bands at 320 k-points) on 4 vCPUs (Intel Xeon), summing to 88 s.", "BoltzTraP2, band interpolation and Boltzmann transport (4 atoms, 3 bands, 519 irreducible k-points): 12 s on 4 vCPUs (AMD EPYC).", "Together these used 6.7 vCPU-minutes."]}}